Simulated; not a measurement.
{"formula": "PtAg4Au7", "space_group": "P-1", "property": "orbital make-up of the electronic states", "method": {"name": "r²SCAN, with Löwdin's projections of the states", "program": "our DFT code", "known_error": "In our tests on 61 crystals, our DFT code and VASP agreed within 0.05 eV on a centre and 1 point on a share nine times in ten, but another choice of orbitals often changes a share by 10 to 60% of itself, and typically moves a centre by 0.1 eV, or by 0.3 for an early metal's d and 0.7 for a metal's p."}, "notes": ["Our DFT code projects the states on free atoms' orbitals, made orthogonal by Löwdin's method, and our own script averages over energy, so counts and shares are approximate.", "A shell's centre is the mean energy of the middle 80% of its filled states, over all its element's atoms, and its marks are the means around their 10% and 90% points. Its count includes its share of the bonds, so a formally empty shell has one too.", "Energies are from the Fermi level, and states are counted down to −12 eV. A shell may have gaps between its marks, so its centre is a mean and needn't be a level. Weight in a distant band can pull a mark far out, and the centre too.", "Densities of states are of both spins, and are converged to about 5%, except beside narrow peaks and in dips. Those at the Fermi level are averaged over about 0.1 eV, so beside a steep edge they take in its tail.", "These states are calculated without spin–orbit coupling, which would split Au 5d and Pt 5d."], "caution": "Some of these results are doubtful; see the notes after them.", "structure": {"cell": {"a": 5.777, "b": 6.463, "c": 6.492, "alpha": 72.85, "beta": 77.56, "gamma": 63.48}, "sites": [["Pt", "1a", 0, 0, 0], ["Ag", "2i", 0.1669, 0.3326, 0.6657], ["Ag", "2i", 0.4157, 0.8337, 0.6674], ["Au", "1d", 0.5, 0, 0], ["Au", "2i", 0.0849, 0.1644, 0.33], ["Au", "2i", 0.2476, 0.5046, 0.0011], ["Au", "2i", 0.3309, 0.6676, 0.3342]], "relaxed_in": "r²SCAN", "starting_structure": "a calculated one from the Alexandria database"}, "values": {"filled_shells": {"Pt 5d": {"electrons_per_atom": 9.3, "centre_eV": -2.41, "lower_mark_eV": -5.4, "upper_mark_eV": -1.1}, "Ag 4d": {"electrons_per_atom": 9.9, "centre_eV": -4.55, "lower_mark_eV": -6.2, "upper_mark_eV": -2.8}, "Au 5d": {"electrons_per_atom": 9.8, "centre_eV": -4.28, "lower_mark_eV": -6.2, "upper_mark_eV": -2.3}}, "states_at_the_fermi_level_per_eV_per_atom": 0.24, "mean_states_per_eV_per_atom_in_ranges_from_the_fermi_level": {"−1.5 to 0 eV": 0.4, "−0.3 to 0 eV": 0.27, "0 to 0.3 eV": 0.24, "0 to 1.5 eV": 0.26}, "shares_at_the_fermi_level_percent": {"Au 5d": 17, "Pt 5d": 10, "Ag 4d": 6, "the rest": 66}, "states_at_the_fermi_level_per_eV_per_atom_of_its_element": {"Pt 5d": 0.29, "Ag 4d": 0.046, "Au 5d": 0.071}}, "ground_state": {"method": "r²SCAN", "program": "our DFT code", "energy_above_hull_meV_per_atom": 12, "magnetic_order": "none"}, "notes_on_the_results": {"notes": ["Within 1.5 eV of the Fermi level the density of states, per eV and atom and averaged over about 0.1 eV, is highest (1.05) at the lower end of that range. Within 1.5 eV of the Fermi level it is lowest (0.24) at +0.20 eV.", "The rest of the states lies in shells that aren't named, such as most elements' outer s, or in no orbital, as between the atoms. At the Fermi level it is so large that the named shells are a poor description. Most metals' empty p shells aren't projected on, so their neighbours' counts and shares take in part of that weight."]}, "run_times": {"this_property": ["Our DFT code, r²SCAN single point with density of states (12 atoms, 294 k-points, 1,716-point k-mesh for the density of states): 70 s on 16 vCPUs (AMD EPYC)."]}}